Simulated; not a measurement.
{"formula": "TaW14Mo", "space_group": "Cmmm", "property": "electric field gradients and quadrupole couplings", "method": {"name": "r²SCAN", "program": "dft", "known_error": "In our tests on 74 crystals, 83 quadrupole couplings of various elements lay typically 10% from the measured ones, and within 25% four times in five, though small ones can be far off."}, "notes": ["The gradients are for atoms at rest. Vzz is the tensor's principal value of largest size. A coupling is the size of eQVzz/h, for the isotope's tabulated quadrupole moment Q (Stone, IAEA, INDC(NDS)-0833, 2021). A site's number counts its element's sites in the structure's order.", "Spin–orbit coupling is left out, which can move the gradients at and beside Ta and W. In our tests it moved some heavy elements' by next to nothing, and Bi's in Bi₂Se₃ by over half."], "caution": "Some of these results are doubtful; see the notes after them.", "values": {"sites": {"Ta": {"Vzz_1e21_V_per_m2": -1.14, "asymmetry": 0.58, "isotope": "181Ta", "quadrupole_coupling_size_MHz": 87.4, "highest_NQR_line_MHz": 18.1}, "W1": {"Vzz_1e21_V_per_m2": -1.14, "asymmetry": 0.29}, "W2": {"Vzz_1e21_V_per_m2": -1.35, "asymmetry": 0.56}, "W3": {"Vzz_1e21_V_per_m2": 4.35, "asymmetry": 0.3}, "W4": {"Vzz_1e21_V_per_m2": null}, "W5": {"Vzz_1e21_V_per_m2": -2.63, "asymmetry": 0.27}, "W6": {"Vzz_1e21_V_per_m2": 2.21, "asymmetry": 0.75}, "Mo": {"Vzz_1e21_V_per_m2": -2.5, "asymmetry": 0.23, "Vzz_axis": "along a", "isotope": "95Mo", "quadrupole_coupling_size_MHz": 1.33, "highest_NQR_line_MHz": 0.394}}}, "structure": {"cell": {"a": 6.347, "b": 8.978, "c": 8.981}, "sites": [["Ta", "2a", 0, 0, 0], ["W", "2c", 0.5, 0, 0.5], ["W", "2d", 0, 0, 0.5], ["W", "4e", 0.25, 0.25, 0], ["W", "4f", 0.25, 0.25, 0.5], ["W", "8n", 0, 0.2495, 0.2505], ["W", "8o", 0.2513, 0, 0.2519], ["Mo", "2b", 0.5, 0, 0]], "relaxed_in": "r²SCAN", "starting_structure": "a calculated one from the Alexandria database"}, "ground_state": {"method": "r²SCAN", "program": "dft", "energy_above_hull_meV_per_atom": 4, "magnetic_order": "none"}, "notes_on_the_results": {"notes": ["In 10²¹ V/m², Vzz comes out as −1.58 (asymmetry 0.25) at W4. That isn't given as a value, since it changes much with the k-points.", "At Mo, a coarser mesh of k-points changes the gradient by 5%.", "By Löwdin's projections, Mo's d orbitals hold 5.28 electrons, and dxy + dx²−y² − (dxz + dyz)/2 − dz² is −0.03, with z along the axis of Vzz. These counts move charge from anions to cations, so they compare only between sites with like neighbours, and to about 0.03 electron. A positive imbalance makes Vzz more positive, but uneven p orbitals, which aren't counted, often outweigh it.", "At Ta, W1, W2, W3, W5 and W6, a coarser mesh of k-points may change the gradient by up to a quarter, or by 0.04 × 10²¹ V/m² where it is small.", "We haven't compared a gradient at W1, W2, W3, W5 and W6 with measurement, so the known error doesn't cover it."]}, "run_times": {"this_property": ["r²SCAN single point with electric field gradients, 2 runs (16 atoms): 15 s (360 k-points) and 21 s (768 k-points) on 16 vCPUs (AMD EPYC).", "r²SCAN single point (16 atoms, 864 k-points): 35 s on 16 vCPUs (AMD EPYC).", "Together these used 19 vCPU-minutes."]}}